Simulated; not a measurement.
{"formula": "C", "space_group": "Fd-3m", "property": "the band gap as a Kohn–Sham gap plus an explicit derivative discontinuity", "method": {"name": "the GLLB-SC potential, starting from the crystal as relaxed in r²SCAN", "program": "GPAW 26.7.0", "run_in": "GLLB-SC", "in_general": "Kuisma and colleagues' potential (2010) models exact exchange, and jumps when an electron is added. It runs self-consistently on the ground state's structure, in any antiferromagnetic order, without spin–orbit coupling. Against measured gaps (Tran and Blaha's list, 2017), at measured cells, ours err by 0.35 eV without bias for 29 common s–p semiconductors. They average 0.8 eV too high for 19 wide-gap insulators, and 0.9 too low for four copper(I) compounds. GPAW gives the levels and the discontinuity, and our own scripts find the band edges. Any check in JDFTx uses pseudopotentials from an atomic solver of our own, since it can't read GPAW's files."}, "structure": {"origin_choice": 2, "cell": {"a": 3.56}, "sites": [["C", "8a", 0.125, 0.125, 0.125]], "relaxed_in": "r²SCAN", "starting_structure": "a measured one from the Crystallography Open Database"}, "values": {"band_gap_in_GLLB-SC_in_eV": 5.46, "excess_of_the_least_direct_gap_over_the_band_gap_in_GLLB-SC_in_eV": 1.62}, "notes_on_the_results": {"notes": ["Band gap in GLLB-SC, by GPAW, on the structure that r²SCAN gave: 5.46 eV, indirect, from Γ to a point near k = (0.73, 0, 0). The least direct gap is 7.08 eV, at Γ. Here k is in the reciprocal axes of the conventional cell.", "The Kohn–Sham levels lie 4.17 eV apart, and the derivative discontinuity raises the empty ones by 1.29 eV.", "Band gap in r²SCAN itself, by our DFT code in the ground state: 4.36 eV, indirect, from Γ to a point near k = (0.72, 0, 0)."]}, "run_times": {"this_calculation": ["GPAW, GLLB-SC ground state and band-edge search (2 atoms, 9×9×9 k-mesh): 14 s on 16 vCPUs (AMD EPYC)."]}}